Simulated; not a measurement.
{"material": "amorphous SiO₂/largely crystalline HfO₂ with an oxide layer of 50% Ba and 50% Rb", "family": "dipole layers between amorphous silica and largely crystalline hafnia", "design": {"dopant": "Ba", "codopant": "Rb", "share": 50}, "added_cations_1e14_per_cm2": {"Ba": 3.63, "Rb": 3.63}, "method": "Learned potentials made this structure. NEP89 quenched the two films, and PET-MAD relaxed them, and then, with every mass set to 25 u, melted the middle of the stack at 5000 K, held it at 3200 K for 4.5 ps, cooled it to 1400 K in 9 ps and then to 100 K, and relaxed it. r²SCAN at 500 eV (PAW, Γ point, dipole correction) then relaxed it for up to 12 steps, towards 0.12 eV/Å. Atoms tagged 0 stayed where the potentials put them, and those tagged 2 moved as one body. The undoped stacks' and crystalline oxides' values were calculated beforehand in the DFT code, with the same PAW files. A threshold shift is the vacuum step of a blank, which is the same stack with a layer of HfO₂, less this stack's.", "check_against_measurements": "This method missed its check: for six elements, differences between mean shifts were 0.32 V off, where 0.25 was allowed and predicting no change gives 0.44. That supports a large change's direction, and not its size. The other quantities are unchecked. No measured shift was compared for Ba. No measured shift was compared for Rb.", "limits": "There is no silicon channel, gate metal or fixed charge, and the layer was put at the interface by hand. The potentials have no explicit long-range electrostatics. PET-MAD's energies favour large dipoles more than r²SCAN's do, so it probably exaggerates differences between layers. The slab's free faces can set its gap. The melt's height is fixed by an assumed volume for each oxide, which the added thickness mostly repeats.", "note": "This is one small glass. Its step scatters from glass to glass by 0.6 to 1.2 V, depending on the layer, so only the mean of many is a prediction. A state's shares are as the DFT code divides it among the atoms, and another division would give other shares.", "zero_of_the_shifts": "The blank only adds HfO₂ to HfO₂, which should shift nothing, yet its vacuum step lies 0.26 ± 0.05 V from that of the stack with no layer, for an unknown cause. So the zero of these shifts is unsure by about that much, and those from the blank were mostly more negative than the measured ones.", "threshold_shift_of_all_cells_V": {"mean": -1.64, "standard_error": 0.106, "cells": 126, "mean_from_the_stack_with_no_layer": -1.378}, "r2SCAN": {"vacuum_step_hafnia_less_silica_eV": 1.704, "slab_gap_eV": 2.189, "highest_filled_state_shares": {"O": 0.91, "Si": 0.0, "Hf": 0.04, "Ba": 0.03, "Rb": 0.02}, "lowest_empty_state_shares": {"O": 0.7, "Si": 0.23, "Hf": 0.0, "Ba": 0.0, "Rb": 0.07}, "threshold_shift_V": -3.628, "largest_force_left_eV_per_angstrom": 0.105, "dopants": {"Ba": {"effective_coordination_number": 4.67, "oxygen_bond_angstrom": 2.599, "share_of_its_oxygens_on_Si": 0.19, "share_of_its_oxygens_on_Hf": 0.81}, "Rb": {"effective_coordination_number": 5.0, "oxygen_bond_angstrom": 2.877, "share_of_its_oxygens_on_Si": 0.61, "share_of_its_oxygens_on_Hf": 0.39}}, "Si_O_Si_bridges": 47, "oxygens_on_one_Si": 3, "O_O_bonds": 0}, "structure_from_the_learned_potentials": {"cell_angstrom": [10.5, 10.5, 30.0], "elements": "O O O O O Si O Si O O O O Si O Si O Si O Si O O O O Si O Si Si Si O Si O O O Si O Si Si O Si Si O O Si O O Si O Si O O O O O O O Si Si O O O O Si O O O O O O Si O O Si O O O O Hf O Hf Hf Hf Hf O O O O O O O Hf O O O O O O Hf O Hf Hf O O O O O O Hf O O O O Hf O Hf O O O Hf O Hf O O O O Hf O O O O O Hf Hf Hf O O Hf Hf O O Hf O Hf Hf Hf O Ba Rb Rb Rb Ba Ba O Rb O Ba O O O", "tags": "11101000101010011001111111101001000111111101001000110011101000000100001011211122222121222121112122121111212211212121222222112212221211111211211211111111111111", "positions_angstrom": [[4.25, 1.797, 10.737], [2.405, 7.682, 10.108], [5.891, 5.636, 11.787], [7.817, 4.798, 8.224], [10.284, 4.185, 12.437], [1.522, 1.25, 6.474], [5.402, 3.393, 7.967], [4.64, 0.647, 6.605], [6.563, 0.24, 12.96], [2.52, 8.545, 5.654], [4.154, 4.684, 9.999], [1.077, 5.396, 6.954], [4.538, 0.503, 9.809], [9.558, 6.74, 8.185], [8.636, 4.002, 7.068], [9.628, 0.815, 9.496], [2.16, 7.198, 11.641], [3.071, 0.876, 6.36], [10.462, 2.067, 8.827], [2.336, 1.197, 16.539], [2.24, 8.423, 12.713], [7.528, 6.761, 9.934], [3.297, 1.977, 14.094], [9.887, 5.599, 11.762], [3.128, 0.341, 12.253], [1.832, 10.019, 12.683], [1.938, 1.537, 14.96], [1.106, 8.886, 6.371], [8.476, 6.229, 12.33], [4.436, 5.568, 5.972], [0.708, 10.421, 5.911], [0.457, 2.968, 10.056], [4.964, 9.688, 5.971], [10.241, 6.297, 6.766], [1.336, 2.779, 5.868], [6.771, 9.819, 11.733], [4.397, 4.944, 11.574], [8.383, 9.926, 11.214], [3.439, 2.037, 12.336], [9.72, 0.307, 11.065], [3.267, 6.061, 12.052], [9.58, 5.177, 10.233], [2.011, 4.146, 6.5], [0.564, 10.044, 11.579], [1.316, 8.785, 7.997], [4.153, 4.334, 8.452], [1.898, 2.596, 12.065], [5.995, 3.208, 6.443], [0.04, 7.7, 5.988], [4.352, 5.691, 7.593], [0.648, 6.594, 11.832], [1.413, 0.072, 14.176], [7.597, 3.036, 6.337], [9.241, 5.176, 6.099], [3.152, 10.138, 9.602], [0.402, 2.874, 11.678], [7.091, 6.707, 11.524], [9.753, 3.099, 7.809], [6.638, 8.172, 11.991], [5.626, 4.54, 5.578], [3.855, 8.33, 7.892], [4.02, 8.399, 6.263], [4.667, 7.1, 5.526], [5.421, 1.825, 5.839], [1.115, 1.322, 8.019], [5.807, 10.114, 10.4], [2.792, 3.655, 7.853], [5.012, 0.698, 8.189], [2.661, 8.774, 8.915], [3.067, 4.83, 5.458], [4.235, 3.608, 12.447], [8.626, 5.834, 9.154], [5.744, 0.288, 20.961], [5.93, 8.421, 20.196], [2.27, 1.999, 24.54], [2.457, 6.879, 16.876], [4.183, 9.649, 20.364], [4.107, 5.336, 18.751], [7.519, 8.397, 24.113], [2.268, 5.811, 23.018], [0.519, 8.398, 24.116], [0.519, 3.147, 24.116], [7.52, 6.924, 22.725], [8.99, 1.288, 17.04], [0.518, 9.649, 22.531], [0.36, 0.158, 18.796], [0.52, 1.676, 22.726], [5.77, 7.252, 24.54], [0.52, 4.398, 22.533], [5.566, 6.836, 19.008], [9.267, 9.691, 24.487], [0.514, 5.367, 18.782], [2.25, 5.265, 20.83], [5.683, 5.63, 20.933], [9.268, 1.999, 24.539], [8.068, 3.339, 18.555], [4.02, 8.397, 24.117], [7.518, 1.674, 22.725], [7.875, 10.071, 17.098], [5.768, 5.81, 23.017], [0.771, 7.918, 19.206], [3.209, 2.693, 19.478], [9.188, 8.318, 20.734], [9.391, 6.507, 17.061], [2.269, 7.25, 24.542], [9.314, 0.379, 20.872], [5.768, 0.561, 23.015], [9.269, 7.25, 24.541], [8.196, 8.633, 18.501], [3.598, 7.862, 19.539], [4.017, 4.397, 22.534], [0.338, 9.458, 20.43], [7.518, 9.648, 22.53], [2.27, 6.538, 18.734], [4.017, 9.647, 22.532], [3.82, 0.068, 18.606], [2.266, 9.692, 24.49], [2.268, 0.562, 23.016], [0.519, 6.925, 22.726], [9.269, 0.562, 23.014], [5.769, 2.001, 24.54], [5.768, 4.442, 24.492], [8.628, 9.453, 15.407], [9.367, 5.584, 20.8], [7.519, 3.146, 24.116], [4.019, 1.675, 22.727], [7.424, 5.944, 19.069], [4.019, 6.923, 22.729], [7.517, 4.398, 22.532], [2.266, 4.442, 24.493], [7.547, 4.297, 20.322], [9.269, 5.811, 23.017], [7.565, 9.57, 20.386], [7.499, 0.559, 19.028], [5.874, 3.181, 20.28], [2.12, 1.233, 18.668], [4.15, 4.203, 20.443], [9.268, 4.44, 24.489], [2.238, 0.066, 20.749], [9.215, 1.699, 19.138], [5.769, 9.692, 24.489], [0.395, 4.221, 20.418], [9.292, 6.907, 18.956], [4.019, 3.146, 24.117], [0.586, 2.716, 18.945], [8.538, 1.132, 14.373], [0.514, 8.748, 16.352], [7.578, 9.36, 8.25], [3.087, 4.849, 15.061], [4.118, 9.195, 16.348], [10.005, 4.068, 16.767], [9.782, 1.688, 11.97], [7.487, 7.012, 15.227], [5.669, 7.527, 17.218], [5.628, 2.116, 18.002], [9.219, 3.044, 20.751], [6.152, 0.183, 16.464], [0.759, 2.608, 14.915]]}, "structure_after_r2SCAN": {"cell_angstrom": [10.5, 10.5, 30.0], "elements": "O O O O O Si O Si O O O O Si O Si O Si O Si O O O O Si O Si Si Si O Si O O O Si O Si Si O Si Si O O Si O O Si O Si O O O O O O O Si Si O O O O Si O O O O O O Si O O Si O O O O Hf O Hf Hf Hf Hf O O O O O O O Hf O O O O O O Hf O Hf Hf O O O O O O Hf O O O O Hf O Hf O O O Hf O Hf O O O O Hf O O O O O Hf Hf Hf O O Hf Hf O O Hf O Hf Hf Hf O Ba Rb Rb Rb Ba Ba O Rb O Ba O O O", "tags": "11101000101010011001111111101001000111111101001000110011101000000100001011211122222121222121112122121111212211212121222222112212221211111211211211111111111111", "positions_angstrom": [[4.316, 1.781, 10.701], [2.43, 7.636, 10.052], [5.906, 5.621, 11.759], [7.817, 4.798, 8.224], [10.262, 4.152, 12.412], [1.522, 1.25, 6.474], [5.402, 3.393, 7.967], [4.64, 0.647, 6.605], [6.418, 0.293, 12.819], [2.52, 8.545, 5.654], [4.17, 4.653, 9.992], [1.077, 5.396, 6.954], [4.536, 0.472, 9.797], [9.558, 6.74, 8.185], [8.636, 4.002, 7.068], [9.602, 0.796, 9.426], [2.182, 7.123, 11.583], [3.071, 0.876, 6.36], [10.462, 2.067, 8.827], [2.146, 1.075, 16.307], [2.297, 8.375, 12.598], [7.524, 6.764, 9.907], [3.263, 1.866, 13.972], [9.895, 5.564, 11.734], [3.016, 0.351, 12.056], [1.806, 9.935, 12.521], [1.85, 1.39, 14.739], [1.106, 8.886, 6.371], [8.484, 6.211, 12.275], [4.436, 5.568, 5.972], [0.708, 10.421, 5.911], [0.422, 2.958, 10.057], [4.964, 9.688, 5.971], [10.241, 6.297, 6.766], [1.336, 2.779, 5.868], [6.72, 9.801, 11.681], [4.425, 4.897, 11.577], [8.338, 9.945, 11.167], [3.448, 2.019, 12.268], [9.716, 0.259, 10.988], [3.28, 6.002, 12.001], [9.582, 5.152, 10.201], [2.011, 4.146, 6.5], [0.533, 9.904, 11.418], [1.316, 8.785, 7.997], [4.153, 4.334, 8.452], [1.998, 2.724, 11.908], [5.995, 3.208, 6.443], [0.04, 7.7, 5.988], [4.352, 5.691, 7.593], [0.661, 6.554, 11.757], [1.387, -0.1, 14.016], [7.597, 3.036, 6.337], [9.241, 5.176, 6.099], [3.126, 10.159, 9.543], [0.445, 2.846, 11.703], [7.095, 6.7, 11.502], [9.753, 3.099, 7.809], [6.626, 8.161, 11.954], [5.626, 4.54, 5.578], [3.855, 8.33, 7.892], [4.02, 8.399, 6.263], [4.667, 7.1, 5.526], [5.421, 1.825, 5.839], [1.115, 1.322, 8.019], [5.77, 10.014, 10.32], [2.792, 3.655, 7.853], [5.012, 0.698, 8.189], [2.661, 8.774, 8.915], [3.067, 4.83, 5.458], [4.337, 3.549, 12.429], [8.626, 5.834, 9.154], [5.451, -0.187, 20.526], [5.648, 8.005, 19.626], [1.97, 1.527, 24.137], [2.113, 6.413, 16.542], [3.892, 9.158, 19.977], [3.781, 4.828, 18.341], [7.22, 7.925, 23.71], [1.968, 5.338, 22.614], [0.219, 7.926, 23.712], [0.22, 2.674, 23.712], [7.22, 6.452, 22.322], [8.742, 0.954, 16.642], [0.219, 9.176, 22.127], [0.056, -0.279, 18.382], [0.22, 1.203, 22.322], [5.471, 6.78, 24.136], [0.22, 3.926, 22.129], [5.265, 6.319, 18.591], [8.967, 9.219, 24.083], [0.19, 4.944, 18.423], [1.952, 4.824, 20.42], [5.384, 5.194, 20.502], [8.968, 1.527, 24.136], [7.796, 2.923, 18.164], [3.72, 7.924, 23.713], [7.218, 1.202, 22.322], [7.673, 9.681, 16.684], [5.469, 5.338, 22.614], [0.492, 7.486, 18.827], [2.946, 2.205, 19.193], [8.869, 7.872, 20.268], [9.161, 6.099, 16.639], [1.969, 6.778, 24.138], [9.018, -0.071, 20.469], [5.468, 0.089, 22.611], [8.969, 6.778, 24.137], [7.913, 8.181, 17.997], [3.326, 7.375, 19.151], [3.717, 3.924, 22.131], [0.031, 9.026, 20.031], [7.219, 9.175, 22.126], [1.952, 6.083, 18.405], [3.717, 9.174, 22.128], [3.494, -0.425, 18.22], [1.967, 9.22, 24.086], [1.969, 0.089, 22.612], [0.22, 6.453, 22.323], [8.969, 0.09, 22.611], [5.469, 1.529, 24.136], [5.469, 3.97, 24.088], [8.447, 9.172, 14.956], [9.054, 5.144, 20.408], [7.219, 2.674, 23.712], [3.72, 1.202, 22.323], [7.145, 5.506, 18.642], [3.719, 6.451, 22.326], [7.217, 3.925, 22.129], [1.966, 3.969, 24.089], [7.256, 3.86, 19.919], [8.97, 5.339, 22.613], [7.263, 9.132, 19.966], [7.263, 0.119, 18.602], [5.592, 2.741, 19.89], [1.83, 0.799, 18.386], [3.864, 3.744, 20.072], [8.969, 3.968, 24.085], [1.93, -0.38, 20.344], [8.949, 1.291, 18.763], [5.47, 9.22, 24.085], [0.081, 3.79, 20.053], [9.001, 6.471, 18.554], [3.719, 2.674, 23.713], [0.324, 2.289, 18.613], [8.528, 0.96, 14.167], [0.269, 8.294, 15.947], [7.588, 9.363, 8.271], [3.667, 4.592, 15.436], [3.8, 8.658, 16.057], [9.847, 3.718, 16.39], [9.872, 1.605, 11.909], [7.246, 6.71, 14.989], [5.205, 6.756, 16.705], [5.312, 1.539, 17.712], [8.914, 2.6, 20.372], [5.87, -0.437, 16.149], [0.639, 2.383, 14.459]]}, "run_times": ["melt and quench of 2 cells with the learned potential PET-MAD, 64 runs (158 atoms): 2,030 to 7,822 s each on 4 vCPUs (AMD EPYC, Intel Xeon).", "r²SCAN relaxation, 126 runs (158 atoms): 132 to 1,208 s each on 16 vCPUs (AMD EPYC, Intel Xeon).", "HSE06 single point, 4 runs (158 atoms): 403 to 913 s each on 16 vCPUs (AMD EPYC, Intel Xeon)."]}